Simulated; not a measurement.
{"formula": "SrMg3Ag9", "space_group": "C2/m", "property": "plasma frequency and Fermi velocity", "method": {"name": "r²SCAN", "program": "The DFT code and BoltzTraP2 26.3.1", "known_error": "In our tests on 28 metals, its plasma frequencies missed the measured ones by 13% in the median and were mostly too high, most of all in the magnets Fe and FeSn, at 1.7 and 2.6 times the measured."}, "notes": ["BoltzTraP2 interpolated the bands from 5392 irreducible k-points. The sums over the Fermi surface are at 300 K, without spin–orbit coupling. The plasma frequency is Drude's, unscreened. All electrons are taken to have one mean free path λ, which isn't calculated. Correlations that make electrons heavier are left out."], "values": {"plasma_frequency_eV": 5.59, "rms_fermi_velocity_1e5_m_per_s": 8.57, "resistivity_times_mean_free_path_1e-16_ohm_m2": 14.1, "lowest_plasma_frequency_eV": 5.39, "highest_plasma_frequency_eV": 5.75, "resistivity_times_mean_free_path_along_best_axis_1e-16_ohm_m2": 13.5, "resistivity_times_mean_free_path_along_worst_axis_1e-16_ohm_m2": 14.4}, "structure": {"cell": {"a": 5.58, "b": 13.652, "c": 7.228, "beta": 111.85}, "sites": [["Sr", "2a", 0, 0, 0], ["Mg", "2d", 0, 0.5, 0.5], ["Mg", "4e", 0.25, 0.25, 0], ["Ag", "2c", 0, 0, 0.5], ["Ag", "8j", 0.1066, 0.3886, 0.2203], ["Ag", "8j", 0.1703, 0.1761, 0.3522]], "relaxed_in": "r²SCAN", "starting_structure": "a calculated one from the Alexandria database"}, "ground_state": {"method": "r²SCAN", "program": "dft", "energy_above_hull_meV_per_atom": 63, "magnetic_order": "none"}, "notes_on_the_results": {"notes": ["The plasma frequency is 5.75 eV at 2° from c, 5.63 along b and 5.39 at 2° from the normal to the bc plane, with a root mean square of 5.59. On their own k-mesh, these sums have 0.32 states per eV and atom at the Fermi level.", "The resistivity times λ is 13.5 × 10⁻¹⁶ Ω m² at 14° from c and 14.4 across that direction, with a harmonic mean of 14.1."]}, "run_times": {"this_property": ["r²SCAN single point with band energies, 18 runs (13 atoms, 192 k-points): from 19 s (bands at 114 k-points) to 1.8 min (bands at 615 k-points) on 16 vCPUs, summing to 15 min.", "BoltzTraP2, band interpolation and Boltzmann transport, 4 runs (13 atoms, 7 bands): from 7 s (246 irreducible k-points) to 24 s (1,845 irreducible k-points) on 4 vCPUs (AMD EPYC), summing to 51 s.", "BoltzTraP2, band interpolation and Boltzmann transport (13 atoms, 7 bands, 5,392 irreducible k-points): 1.9 min on 32 vCPUs (AMD EPYC).", "Together these used 5.2 vCPU-hours."]}}